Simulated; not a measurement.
{"formula": "KCdScBr6", "space_group": "P-31c", "property": "orbital make-up of the electronic states", "method": {"name": "r²SCAN+rVV10, with Löwdin's projections of the states", "program": "our DFT code", "known_error": "In our tests on 61 crystals, our DFT code and VASP agreed within 0.05 eV on a centre and 1 point on a share nine times in ten, but another choice of orbitals often changes a share by 10 to 60% of itself, and typically moves a centre by 0.1 eV, or by 0.3 for an early metal's d and 0.7 for a metal's p."}, "notes": ["Our DFT code projects the states on free atoms' orbitals, made orthogonal by Löwdin's method, and our own script averages over energy, so counts and shares are approximate.", "A shell's centre is the mean energy of the middle 80% of its filled states, over all its element's atoms, and its marks are the means around their 10% and 90% points. Its count includes its share of the bonds, so a formally empty shell has one too.", "In our tests against measurement (in arXiv:1505.05245 and arXiv:2007.11150), r²SCAN put the d states of Zn and Cd 1.6 to 3.2 eV too high.", "Energies are from the valence-band top, and states are counted down to −17 eV. A shell may have gaps between its marks, so its centre is a mean and needn't be a level. Weight in a distant band can pull a mark far out, and the centre too.", "The shares of the highest filled and the lowest empty state are means over any states that are degenerate with them. Those within 0.3 eV can differ, since a flatter band nearby can outweigh that state.", "The rest of the states lies in shells that aren't named, such as most elements' outer s, or in no orbital, as between the atoms. Most metals' empty p shells aren't projected on, so their neighbours' counts and shares take in part of that weight.", "The d shell of Sc is wide enough to take in part of the neighbours' states, so its weight in the filled states can be too high.", "These states are calculated without spin–orbit coupling, which would split Br 4p.", "The remaining notes are on the crystal's structure and ground state.", "The gap of a halide in r²SCAN+rVV10 is typically 25 to 35% too narrow, by our tests."], "structure": {"cell": {"a": 7.017, "c": 13.803}, "sites": [["K", "2b", 0, 0, 0], ["Cd", "2c", "1/3", "2/3", 0.25], ["Sc", "2d", "2/3", "1/3", 0.25], ["Br", "12i", 0.0124, 0.3771, 0.637]], "relaxed_in": "r²SCAN+rVV10", "starting_structure": "a calculated one from the Alexandria database"}, "values": {"filled_shells": {"K 3p": {"electrons_per_atom": 6.0, "centre_eV": -11.73, "lower_mark_eV": -11.8, "upper_mark_eV": -11.7}, "Cd 4d": {"electrons_per_atom": 10.0, "centre_eV": -6.84, "lower_mark_eV": -6.9, "upper_mark_eV": -6.8}, "Sc 3d": {"electrons_per_atom": 1.5, "centre_eV": null, "lower_mark_eV": null, "upper_mark_eV": -0.9}, "Br 4p": {"electrons_per_atom": 5.5, "centre_eV": -1.24, "lower_mark_eV": -2.6, "upper_mark_eV": -0.2}}, "shares_within_0.3_eV_of_the_valence_band_top_percent": {"Br 4p": 97, "Cd 4d": 2, "the rest": 1}, "shares_within_0.3_eV_of_the_conduction_band_bottom_percent": {"Sc 3d": 78, "Br 4p": 8, "the rest": 15}, "shares_of_the_highest_filled_state_percent": {"Br 4p": 97, "Cd 4d": 2}, "shares_of_the_lowest_empty_state_percent": {"Sc 3d": 71, "Br 4p": 6, "the rest": 24}}, "ground_state": {"method": "r²SCAN+rVV10", "program": "our DFT code", "energy_above_hull_meV_per_atom": 25, "magnetic_order": "none"}, "notes_on_the_results": {"notes": ["Part of Sc 3d lies far down, among the s bands, which pull its lower mark down to −8.9 eV, and can pull its centre too, which comes out at −1.94 eV, so neither is given as a value.", "The highest energy at which K 3p holds most of the states is −11.68 eV, and the next band begins 4.70 eV above that."]}, "run_times": {"this_property": ["Our DFT code, r²SCAN+rVV10 single point with density of states (18 atoms, 48 k-points, 324-point k-mesh for the density of states): 25 s on 16 vCPUs (Intel Xeon)."]}}